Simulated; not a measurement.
{"material": "Al(111) on TiSi₂(010) (C54 structure)", "family": "metal films on silicides and a germanide", "design": {"metal": "Al(111)", "substrate": "TiSi2(010)"}, "interface": "Al(111) on TiSi₂(010) (C54 structure)", "metal_structure": "fcc", "model": "A clean film on a clean face, at 0 K. It is strained to a common cell with at least six of its atoms to a layer, and never to a smaller one or a multiple of that, even where the two lattices match, so it usually meets the face at many different sites. The work of adhesion is the work to part them, or twice the metal's surface energy if that is less. The contact angle follows from it by the Young–Dupré equation.", "method": "r²SCAN+rVV10 with PAW at 450 eV, in the DFT code. The learned potential PET-MAD searched for the face's reconstruction and the film's placing, and DFT relaxed the lowest that it found, with the ceramic's lower half held and the film's outer layers rigid. There is no dipole correction. Each material's crystal and surface energy, and an insulator's band edges, were calculated once beforehand, and aren't among this design's timed runs.", "check_against_measurements": {"summary": "No measurement of wetting was found for these crystals, so the values are unchecked. On insulating oxides and halides, the same method's changes were 0.73 J/m² off, against 0.84 for predicting none.", "properties": {}}, "caution": "Some of these results are doubtful; see the notes after them.", "work_of_adhesion_J_per_m2": 2.06, "work_to_part_J_per_m2": 2.32, "work_to_part_before_sides_relax_J_per_m2": 2.92, "work_to_part_by_PET_MAD_J_per_m2": 2.1, "given_back_as_sides_relax_J_per_m2": {"film": 0.47, "ceramic": 0.13}, "contact_angle_degrees": 0, "metal_surface_energy_J_per_m2": 1.03, "ceramic_surface_energy_mean_of_both_faces_J_per_m2": 2.17, "first_layer_above_highest_ceramic_atom_angstrom": 1.6, "first_layer_to_nearest_ceramic_atom": {"Al–Si": {"least_angstrom": 2.48, "mean_angstrom": 2.57, "film_atoms": 17, "film_atoms_near_the_least": 17, "near_means_within_angstrom": 0.35}, "Al–Ti": {"least_angstrom": 2.72, "mean_angstrom": 2.88, "film_atoms": 17, "film_atoms_near_the_least": 16, "near_means_within_angstrom": 0.35}}, "in_the_top_angstrom_of_a_cell_of_the_bare_face": "1 Si and 1 Ti", "area_angstrom2": 121.9, "film_principal_strains": [0.0638, -0.0223], "angle_as_laid_between_film_shortest_in_plane_bond_and_face_shortest_repeat_degrees": 25.2, "k_mesh": [5, 1, 1], "crystals": ["TiSi₂ is indexed in Fddd, with a = 4.771 Å, b = 8.210 Å, c = 8.514 Å, as DFT relaxed it. It started from the Crystallography Open Database's entry 1532210, which PET-MAD relaxed first."], "structure_relaxed_by_PET_MAD": {"cell_angstrom": [[2.385, 4.257, 0.0], [-21.468, 12.771, 0.0], [0.0, 0.0, 26.927]], "elements": ["Si", "Si", "Si", "Si", "Si", "Si", "Ti", "Ti", "Ti", "Ti", "Ti", "Ti", "Si", "Si", "Si", "Si", "Si", "Si", "Si", "Si", "Si", "Si", "Si", "Si", "Ti", "Ti", "Ti", "Ti", "Ti", "Ti", "Si", "Si", "Si", "Si", "Si", "Si", "Si", "Si", "Si", "Si", "Si", "Si", "Ti", "Ti", "Ti", "Ti", "Ti", "Ti", "Si", "Si", "Si", "Si", "Si", "Si", "Si", "Si", "Si", "Si", "Si", "Si", "Ti", "Ti", "Ti", "Ti", "Ti", "Ti", "Si", "Si", "Si", "Si", "Si", "Si", "Al", "Al", "Al", "Al", "Al", "Al", "Al", "Al", "Al", "Al", "Al", "Al", "Al", "Al", "Al", "Al", "Al", "Al", "Al", "Al", "Al", "Al", "Al", "Al", "Al", "Al", "Al", "Al", "Al", "Al", "Al", "Al", "Al", "Al", "Al", "Al", "Al", "Al", "Al", "Al", "Al", "Al", "Al", "Al", "Al", "Al", "Al", "Al", "Al", "Al", "Al", "Al", "Al", "Al", "Al", "Al", "Al", "Al", "Al", "Al", "Al", "Al", "Al", "Al", "Al", "Al", "Al", "Al"], "positions_angstrom": [[-11.724, 8.292, 5.5], [-14.11, 12.55, 5.5], [-4.568, 4.036, 5.5], [-6.954, 8.292, 5.5], [-18.88, 12.55, 5.5], [0.202, 4.036, 5.5], [-15.542, 10.589, 6.058], [-17.927, 14.846, 6.058], [-8.386, 6.332, 6.058], [-10.771, 10.589, 6.058], [-1.23, 2.076, 6.058], [-3.615, 6.332, 6.058], [-14.252, 8.518, 6.697], [-16.638, 12.775, 6.697], [-7.096, 4.261, 6.697], [-9.482, 8.518, 6.697], [-21.408, 12.775, 6.697], [-2.326, 4.261, 6.697], [-13.16, 10.682, 7.199], [-17.93, 10.682, 7.199], [-6.004, 6.425, 7.199], [-10.774, 6.425, 7.199], [1.152, 2.168, 7.199], [-3.618, 2.168, 7.199], [-11.954, 8.536, 8.166], [-14.34, 12.792, 8.166], [-4.798, 4.279, 8.166], [-7.184, 8.536, 8.166], [-19.11, 12.792, 8.166], [-0.028, 4.279, 8.166], [-15.505, 10.642, 8.786], [-17.89, 14.899, 8.786], [-8.349, 6.386, 8.786], [-10.734, 10.642, 8.786], [-1.193, 2.128, 8.786], [-3.578, 6.386, 8.786], [-11.949, 12.767, 9.349], [-16.726, 12.762, 9.342], [-4.779, 8.53, 9.351], [-9.556, 8.522, 9.353], [2.361, 4.252, 9.353], [-2.396, 4.273, 9.358], [-13.143, 10.642, 10.058], [-17.919, 10.634, 10.04], [-5.97, 6.411, 10.068], [-10.748, 6.401, 10.065], [1.171, 2.123, 10.087], [-3.585, 2.155, 10.097], [-11.945, 8.52, 10.976], [-14.353, 12.753, 10.964], [-4.759, 4.294, 10.975], [-7.153, 8.543, 10.973], [-19.122, 12.75, 10.964], [-0.011, 4.269, 10.95], [-15.534, 10.616, 11.345], [-17.93, 14.869, 11.351], [-8.351, 6.42, 11.358], [-10.752, 10.648, 11.357], [-1.209, 2.144, 11.347], [-3.569, 6.437, 11.344], [-11.961, 12.752, 12.218], [-16.757, 12.712, 12.207], [-4.735, 8.58, 12.213], [-9.538, 8.544, 12.22], [-19.124, 17.016, 12.172], [-2.357, 4.322, 12.188], [-13.148, 10.62, 12.619], [-15.554, 14.821, 12.576], [-5.903, 6.444, 12.654], [-8.345, 10.677, 12.639], [-20.334, 14.917, 12.737], [-1.106, 6.404, 12.78], [1.253, 6.303, 14.186], [2.358, 8.493, 13.71], [3.48, 4.694, 14.621], [-3.437, 6.476, 13.983], [-0.761, 8.111, 14.727], [-5.796, 7.978, 14.673], [-3.294, 9.148, 14.63], [-8.227, 9.162, 14.657], [-5.893, 10.704, 14.013], [-10.746, 10.674, 14.028], [-8.324, 12.204, 14.663], [-10.841, 16.385, 14.646], [-10.761, 13.393, 14.668], [-13.257, 17.619, 14.65], [-13.176, 14.864, 14.008], [-15.665, 19.052, 14.012], [-15.621, 16.24, 14.631], [0.753, 7.189, 16.824], [0.855, 4.498, 16.52], [3.4, 6.051, 16.874], [-2.037, 8.358, 16.968], [-1.823, 5.652, 16.756], [-4.661, 9.641, 16.866], [-4.46, 6.827, 16.741], [-7.202, 10.879, 16.748], [-4.767, 12.373, 16.943], [-9.872, 12.158, 16.903], [-7.38, 13.69, 16.88], [-12.498, 13.498, 16.884], [-9.932, 14.953, 16.79], [-15.115, 14.753, 16.866], [-12.617, 16.202, 16.847], [-17.879, 15.968, 16.849], [-15.31, 17.544, 16.889], [1.614, 8.602, 19.123], [1.754, 5.847, 19.123], [1.895, 3.093, 19.123], [-1.052, 9.854, 19.123], [-0.912, 7.099, 19.123], [-3.718, 11.106, 19.123], [-3.578, 8.351, 19.123], [-6.384, 12.358, 19.123], [-6.244, 9.603, 19.123], [-9.05, 13.61, 19.123], [-8.91, 10.856, 19.123], [-11.716, 14.862, 19.123], [-11.576, 12.108, 19.123], [-14.382, 16.114, 19.123], [-14.242, 13.36, 19.123], [-17.048, 17.366, 19.123], [-16.908, 14.612, 19.123], [0.024, 5.764, 21.427], [2.549, 7.266, 21.427], [2.69, 4.512, 21.427], [-2.642, 7.016, 21.427], [-0.116, 8.518, 21.427], [-5.308, 8.268, 21.427], [-2.782, 9.77, 21.427], [-7.974, 9.52, 21.427], [-5.448, 11.022, 21.427], [-10.64, 10.772, 21.427], [-8.114, 12.274, 21.427], [-10.921, 16.281, 21.427], [-10.78, 13.526, 21.427], [-13.587, 17.533, 21.427], [-13.446, 14.778, 21.427], [-16.253, 18.785, 21.427], [-16.112, 16.031, 21.427]]}, "structure_relaxed_by_DFT": {"cell_angstrom": [[2.385, 4.257, 0.0], [-21.468, 12.771, 0.0], [0.0, 0.0, 26.927]], "elements": ["Si", "Si", "Si", "Si", "Si", "Si", "Ti", "Ti", "Ti", "Ti", "Ti", "Ti", "Si", "Si", "Si", "Si", "Si", "Si", "Si", "Si", "Si", "Si", "Si", "Si", "Ti", "Ti", "Ti", "Ti", "Ti", "Ti", "Si", "Si", "Si", "Si", "Si", "Si", "Si", "Si", "Si", "Si", "Si", "Si", "Ti", "Ti", "Ti", "Ti", "Ti", "Ti", "Si", "Si", "Si", "Si", "Si", "Si", "Si", "Si", "Si", "Si", "Si", "Si", "Ti", "Ti", "Ti", "Ti", "Ti", "Ti", "Si", "Si", "Si", "Si", "Si", "Si", "Al", "Al", "Al", "Al", "Al", "Al", "Al", "Al", "Al", "Al", "Al", "Al", "Al", "Al", "Al", "Al", "Al", "Al", "Al", "Al", "Al", "Al", "Al", "Al", "Al", "Al", "Al", "Al", "Al", "Al", "Al", "Al", "Al", "Al", "Al", "Al", "Al", "Al", "Al", "Al", "Al", "Al", "Al", "Al", "Al", "Al", "Al", "Al", "Al", "Al", "Al", "Al", "Al", "Al", "Al", "Al", "Al", "Al", "Al", "Al", "Al", "Al", "Al", "Al", "Al", "Al", "Al", "Al"], "positions_angstrom": [[-11.724, 8.292, 5.5], [-14.11, 12.55, 5.5], [-4.568, 4.036, 5.5], [-6.954, 8.292, 5.5], [-18.88, 12.55, 5.5], [0.202, 4.036, 5.5], [-15.542, 10.589, 6.058], [-17.927, 14.846, 6.058], [-8.386, 6.332, 6.058], [-10.771, 10.589, 6.058], [-1.23, 2.076, 6.058], [-3.615, 6.332, 6.058], [-14.252, 8.518, 6.697], [-16.638, 12.775, 6.697], [-7.096, 4.261, 6.697], [-9.482, 8.518, 6.697], [-21.408, 12.775, 6.697], [-2.326, 4.261, 6.697], [-13.16, 10.682, 7.199], [-17.93, 10.682, 7.199], [-6.004, 6.425, 7.199], [-10.774, 6.425, 7.199], [1.152, 2.168, 7.199], [-3.618, 2.168, 7.199], [-11.954, 8.536, 8.166], [-14.34, 12.792, 8.166], [-4.798, 4.279, 8.166], [-7.184, 8.536, 8.166], [-19.11, 12.792, 8.166], [-0.028, 4.279, 8.166], [-15.505, 10.642, 8.786], [-17.89, 14.899, 8.786], [-8.349, 6.386, 8.786], [-10.734, 10.642, 8.786], [-1.193, 2.128, 8.786], [-3.578, 6.386, 8.786], [-11.942, 12.762, 9.368], [-16.721, 12.76, 9.364], [-4.77, 8.53, 9.375], [-9.549, 8.52, 9.375], [2.364, 4.252, 9.368], [-2.383, 4.273, 9.374], [-13.136, 10.634, 10.053], [-17.911, 10.629, 10.028], [-5.963, 6.405, 10.065], [-10.742, 6.392, 10.063], [1.177, 2.118, 10.086], [-3.578, 2.149, 10.097], [-11.935, 8.515, 10.936], [-14.348, 12.747, 10.922], [-4.742, 4.297, 10.928], [-7.137, 8.542, 10.931], [-19.121, 12.743, 10.916], [0.001, 4.265, 10.926], [-15.527, 10.604, 11.38], [-17.916, 14.862, 11.38], [-8.342, 6.422, 11.392], [-10.744, 10.641, 11.39], [-1.202, 2.141, 11.384], [-3.57, 6.439, 11.365], [-11.955, 12.737, 12.209], [-16.754, 12.698, 12.192], [-4.725, 8.584, 12.193], [-9.525, 8.542, 12.211], [-19.117, 17.003, 12.182], [-2.352, 4.339, 12.173], [-13.149, 10.61, 12.629], [-15.539, 14.801, 12.573], [-5.908, 6.453, 12.66], [-8.349, 10.683, 12.649], [-20.329, 14.903, 12.743], [-1.108, 6.431, 12.79], [1.3, 6.254, 14.238], [2.326, 8.491, 13.694], [3.526, 4.684, 14.61], [-3.428, 6.46, 14.0], [-0.704, 8.086, 14.742], [-5.788, 7.962, 14.663], [-3.258, 9.139, 14.611], [-8.228, 9.178, 14.652], [-5.871, 10.69, 14.054], [-10.757, 10.652, 14.064], [-8.331, 12.191, 14.65], [-10.866, 16.373, 14.632], [-10.777, 13.393, 14.659], [-13.276, 17.627, 14.641], [-13.189, 14.831, 14.047], [-15.655, 19.045, 14.047], [-15.611, 16.21, 14.618], [0.792, 7.222, 16.833], [0.889, 4.497, 16.603], [3.414, 6.041, 16.848], [-2.028, 8.413, 16.959], [-1.791, 5.702, 16.695], [-4.671, 9.671, 16.835], [-4.424, 6.872, 16.741], [-7.215, 10.895, 16.751], [-4.777, 12.395, 16.936], [-9.898, 12.163, 16.889], [-7.413, 13.696, 16.868], [-12.521, 13.502, 16.872], [-9.945, 14.959, 16.776], [-15.121, 14.765, 16.852], [-12.644, 16.211, 16.838], [-17.877, 15.978, 16.84], [-15.327, 17.555, 16.861], [1.592, 8.613, 19.123], [1.732, 5.858, 19.123], [1.872, 3.104, 19.123], [-1.074, 9.865, 19.123], [-0.934, 7.11, 19.123], [-3.74, 11.117, 19.123], [-3.6, 8.363, 19.123], [-6.406, 12.369, 19.123], [-6.266, 9.615, 19.123], [-9.072, 13.621, 19.123], [-8.932, 10.867, 19.123], [-11.738, 14.873, 19.123], [-11.598, 12.119, 19.123], [-14.404, 16.125, 19.123], [-14.264, 13.371, 19.123], [-17.07, 17.377, 19.123], [-16.93, 14.623, 19.123], [0.001, 5.775, 21.426], [2.527, 7.278, 21.426], [2.667, 4.523, 21.426], [-2.665, 7.027, 21.426], [-0.139, 8.53, 21.426], [-5.331, 8.279, 21.426], [-2.805, 9.782, 21.426], [-7.997, 9.531, 21.426], [-5.471, 11.034, 21.426], [-10.663, 10.783, 21.426], [-8.137, 12.286, 21.426], [-10.943, 16.292, 21.426], [-10.803, 13.538, 21.426], [-13.609, 17.544, 21.426], [-13.469, 14.79, 21.426], [-16.275, 18.796, 21.426], [-16.135, 16.042, 21.426]]}, "work_of_adhesion_is_capped": "The calculated work to part is larger than the metal's own work of cohesion, so the work of adhesion is the latter. The work to part is the interface's, and a margin of under about 0.1 J/m² doesn't settle which would break first.", "notes_on_the_results": {"warnings": ["The first layer's atoms have moved sideways against one another by 0.7 Å in rms, so that layer has turned or rearranged under the rest of the film, and the results are for that structure. In PET-MAD this placing takes 2.10 J/m² to part, against a median of 2.03 for all 16."]}, "run_times": ["search of a film's placings with PET-MAD (140 atoms): 195 s on 16 vCPUs (AMD EPYC).", "r²SCAN+rVV10 relaxation of a slab, 6 runs (68 to 140 atoms): 75 to 402 s each on 16 vCPUs (AMD EPYC, Intel Xeon)."]}